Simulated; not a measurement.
{"material": "amorphous Ta₆₂Ba₁₅Zr₁₃Ge₁₀ oxide", "nominal_atomic_percent": {"Ba": 4.75, "Ge": 3.16, "O": 68.35, "Ta": 19.62, "Zr": 4.11}, "how_its_cells_were_made": "The learned potential PET-MAD-S 1.6 cooled 6 melts of about 102 atoms (starting temperature 4000 to 4500 K) at 88 to 98 K/ps, with its pressure corrected to DFT's, to 45% of their starting temperature, and then to 300 K in a few ps. VASP, in r²SCAN+rVV10 without spin, then relaxed each glass's atoms and volume at 0 K. Springs kept the hot anions from pairing. So fast a quench leaves more disorder than a real glass has, and the composition may really crystallise or unmix.", "cell": "Number 3 of 6. One cell's values scatter about the glass's.", "atoms_in_the_cell": {"Ba": 5, "Ge": 3, "O": 69, "Ta": 20, "Zr": 4}, "structure": {"method": "A learned potential's quench, last relaxed in r²SCAN+rVV10 by our DFT code.", "cubic_cell_side_angstrom": 11.224, "positions_angstrom": {"Ba": [[1.95, 5.72, 3.69], [1.74, 6.83, 8.02], [8.1, 8.56, 0.96], [9.31, 4.33, 10.04], [5.67, 6.08, 10.05]], "Ge": [[7.25, 5.72, 6.77], [10.21, 5.86, 5.76], [9.31, 0.55, 5.95]], "O": [[8.5, 5.1, 5.72], [3.2, 5.79, 10.1], [6.68, 2.15, 1.74], [2.02, 0.33, 1.07], [10.41, 10.46, 1.35], [10.29, 5.8, 3.91], [9.09, 3.55, 3.09], [3.57, 3.68, 8.14], [11.16, 4.4, 6.15], [3.75, 9.75, 10.29], [5.8, 0.5, 10.22], [7.51, 9.79, 3.36], [8.81, 0.94, 3.36], [3.5, 1.87, 2.69], [8.59, 1.81, 10.45], [0.85, 8.92, 9.87], [4.74, 8.57, 8.05], [0.61, 7.06, 5.7], [9.39, 10.29, 9.91], [8.9, 5.62, 1.18], [2.76, 9.08, 6.16], [5.83, 1.11, 3.99], [6.74, 4.75, 2.88], [9.39, 10.08, 5.36], [10.31, 1.79, 5.23], [5.98, 11.01, 7.77], [7.86, 0.07, 0.91], [1.54, 9.18, 0.85], [0.48, 10.46, 6.33], [2.5, 3.78, 5.71], [10.72, 8.66, 7.65], [9.45, 7.61, 5.48], [0.32, 9.01, 3.78], [7.52, 7.06, 3.43], [1.78, 10.7, 8.46], [4.51, 2.68, 0.53], [4.4, 5.14, 2.03], [5.82, 7.32, 1.21], [4.06, 11.2, 5.3], [2.95, 1.07, 10.22], [1.64, 6.56, 1.16], [1.84, 1.13, 5.41], [5.98, 4.68, 7.27], [10.5, 7.85, 1.54], [5.24, 2.38, 6.39], [7.62, 0.89, 5.85], [9.74, 7.57, 10.18], [4.51, 7.39, 3.97], [3.84, 6.11, 6.43], [4.76, 4.14, 4.47], [6.65, 8.83, 10.01], [6.52, 7.08, 5.96], [0.41, 5.76, 10.35], [0.27, 0.42, 10.26], [1.0, 2.31, 7.67], [1.89, 3.23, 10.34], [5.27, 10.79, 2.1], [10.44, 1.97, 1.17], [0.57, 3.21, 3.76], [8.04, 8.78, 7.39], [0.39, 0.6, 3.21], [7.78, 6.2, 8.42], [10.16, 6.21, 7.62], [2.07, 3.79, 1.47], [2.65, 10.17, 3.24], [5.93, 9.58, 5.54], [9.73, 0.63, 7.63], [6.68, 3.6, 10.38], [3.52, 0.93, 7.59]], "Ta": [[8.67, 5.4, 2.96], [2.4, 10.94, 6.53], [7.18, 0.28, 2.71], [9.76, 0.39, 11.22], [0.29, 7.65, 0.13], [1.97, 5.09, 11.21], [0.85, 2.82, 5.64], [5.78, 0.66, 6.13], [9.15, 7.67, 8.37], [2.57, 2.23, 8.64], [2.75, 2.15, 0.7], [10.33, 2.13, 3.05], [11.02, 8.8, 5.57], [4.34, 4.2, 6.31], [0.85, 10.24, 2.43], [6.74, 1.89, 11.03], [5.64, 6.49, 2.78], [4.05, 0.17, 3.33], [2.04, 10.43, 10.55], [5.44, 9.92, 9.27]], "Zr": [[10.9, 10.55, 8.5], [5.2, 3.38, 2.61], [4.59, 8.07, 6.05], [7.68, 8.71, 5.16]]}}, "density": {"method": "The volume that VASP's r²SCAN+rVV10 gave after the learned potential's quench.", "known_error": "It was 4% from the measured density (root mean square) in 45 oxide glasses and dense films.", "g_per_cm3": 7.04}, "thermal_conductivity": {"method": "Calculated by the harmonic theory of Allen and Feldman, in r²SCAN+rVV10 without spin, by our plane-wave PAW DFT code. That relaxed the cell's atoms again at its volume, to 0.003 eV/Å, and found its force constants by perturbation theory, at 500 eV and Γ. They were interpolated to 4×4×4 wavevectors, with the long-ranged forces of the Born charges. A mode's diffusivity sums its couplings to the others by the heat flux, and we gave that sum's delta function a Gaussian's standard deviation of 1.1 meV, which is four spacings of the lower half of the modes. The modes have Bose–Einstein statistics, and the structure is frozen at every temperature. Anharmonicity, the long free paths of sound waves, any electrons' heat and a film's interfaces are left out.", "known_error": "It usually reads low, and it failed its check on films. For about 55 bulk oxide glasses at room temperature, it gave a median 0.8 of the measured value, and 0.65 to 1.1 for eight in ten. About a quarter of those were measured as diffusivities, which we multiplied by our own heat capacities. For 19 oxide and nitride films the median was 0.8 too, but that range was 0.5 to 1.6, and it predicted the changes between one laboratory's films no better than assuming none. In–Zn and In–Ga–Zn oxides read 0.45 to 0.75, and no oxide of Hf or Zr could be checked. Other temperatures are nearly unchecked, and the cold values can be much lower still, as Si₃N₄'s was at 100 K.", "at_300_k_w_per_m_k": 0.669, "along_x_y_and_z_at_300_k_w_per_m_k": [0.699, 0.678, 0.629], "by_temperature_w_per_m_k": {"100 K": 0.352, "150 K": 0.47, "200 K": 0.556, "250 K": 0.621, "300 K": 0.669, "400 K": 0.732, "500 K": 0.768, "600 K": 0.791}}, "dielectric_response": {"method": "Perturbation theory in r²SCAN+rVV10 by our DFT code, on a shifted 2×2×2 mesh, with the ions' part from the harmonic modes at Γ. One soft mode can dominate that part in a cell.", "known_error": "These weren't themselves checked against measurements. In 356 oxide cells both constants were a median 2% above those of a method in VASP, whose static constant erred by about 25% against measured oxides. That one was 1.6 to 1.8 times too high for five of nine films with much La or Zr, and only 0.4 to 0.6 of the four highest measured constants, those of Nb₂O₅, SrTa₂O₆, LaLuO₃ and a bismuth borate.", "electronic_dielectric_constant": 4.09, "static_dielectric_constant": 19.7, "mean_born_charges_e": {"Ba": 2.93, "Ge": 4.05, "O": -2.37, "Ta": 5.8, "Zr": 5.26}}, "run_times": ["r²SCAN+rVV10 relaxation, perturbation theory with a field and Allen–Feldman sums in our DFT code (101 atoms): 646 s on 16 vCPUs (AMD EPYC)."]}